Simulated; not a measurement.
{"formula": "Tl2HgMnCl6", "space_group": "C2/m", "property": "orbital make-up of the electronic states", "method": {"name": "r²SCAN+U+rVV10 (U = 1.7 eV on Mn), with Löwdin's projections of the states", "program": "our DFT code", "known_error": "In our tests on eleven compounds of Cr to Ni, VASP's U, which acts on other orbitals than our DFT code's, gave the d states 1 to 9 points more of the valence edge, in one made the lowest empty state another band's, and moved the d states' centre up by up to 0.4 eV and the anion's p down by up to 0.6 in the five where those were compared, while another choice of orbitals often changes a share by 10 to 60% of itself."}, "notes": ["Our DFT code projects the states on free atoms' orbitals, made orthogonal by Löwdin's method, and our own script averages over energy, so counts and shares are approximate.", "A shell's centre is the mean energy of the middle 80% of its filled states, over all its element's atoms, and its marks are the means around their 10% and 90% points. Its count includes its share of the bonds, so a formally empty shell has one too.", "Energies are from the valence-band top, and states are counted down to −12 eV, or −17 for Tl 6s, Tl 6p, Hg 5d and Cl 3p. A shell may have gaps between its marks, so its centre is a mean and needn't be a level. Weight in a distant band can pull a mark far out, and the centre too.", "The U lowers the filled states of the shell that it acts on and raises the empty ones, so these figures depend on its size.", "The shares of the highest filled and the lowest empty state are means over any states that are degenerate with them. Those within 0.3 eV can differ, since a flatter band nearby can outweigh that state.", "These states are calculated without spin–orbit coupling, which would split Hg 5d and Tl 6p.", "The remaining notes are on the crystal's structure and ground state.", "In our tests on five chlorides and bromides, the gap in r²SCAN with a U was up to 1.5 eV too narrow.", "r²SCAN+U+rVV10 can choose the wrong magnetic order, or give one to a crystal that really has none."], "caution": "Some of these results are doubtful; see the notes after them.", "values": {"filled_shells": {"Tl 6s": {"electrons_per_atom": 2.0, "centre_eV": -3.49, "lower_mark_eV": -4.8, "upper_mark_eV": -1.0}, "Tl 6p": {"electrons_per_atom": 0.7, "centre_eV": null, "lower_mark_eV": null, "upper_mark_eV": -1.8}, "Hg 5d": {"electrons_per_atom": 10.0, "centre_eV": -6.13, "lower_mark_eV": -6.6, "upper_mark_eV": -4.1}, "Mn 3d": {"electrons_per_atom": 5.2, "centre_eV": -3.19, "lower_mark_eV": -4.5, "upper_mark_eV": -1.1}, "Cl 3p": {"electrons_per_atom": 5.6, "centre_eV": -2.52, "lower_mark_eV": -4.8, "upper_mark_eV": -1.2}}, "shares_within_0.3_eV_of_the_valence_band_top_percent": {"Cl 3p": 66, "Mn 3d": 27, "Hg 5d": 5, "the rest": 2}, "shares_within_0.3_eV_of_the_conduction_band_bottom_percent": {"Cl 3p": 22, "Tl 6s": 1, "Mn 3d": 1, "the rest": 75}, "shares_of_the_highest_filled_state_percent": {"Cl 3p": 67, "Mn 3d": 27, "Hg 5d": 6, "the rest": 1}, "shares_of_the_lowest_empty_state_percent": {"Cl 3p": 20, "Tl 6s": 2, "the rest": 77}}, "structure": {"cell": {"a": 12.231, "b": 7.146, "c": 7.4, "beta": 126}, "sites": [["Tl", "4i", 0.2473, 0, 0.7354], ["Hg", "2a", 0, 0, 0], ["Mn", "2d", 0, 0.5, 0.5], ["Cl", "4i", 0.2534, 0, 0.1747], ["Cl", "8j", 0.0434, 0.2562, 0.306]], "relaxed_in": "r²SCAN+U+rVV10 (U = 1.7 eV on Mn)", "starting_structure": "a calculated one from the Open Quantum Materials Database"}, "ground_state": {"method": "r²SCAN+U+rVV10", "program": "our DFT code", "energy_above_hull_meV_per_atom": 31, "magnetic_order": "antiferromagnetic"}, "notes_on_the_results": {"notes": ["Part of Tl 6p lies far down, among the s bands, which pull its lower mark down to −15.1 eV, and can pull its centre too, which comes out at −5.43 eV, so neither is given as a value.", "The rest of the states lies in shells that aren't named, such as most elements' outer s, or in no orbital, as between the atoms. At the conduction-band bottom it is so large that the named shells are a poor description. Most metals' empty p shells aren't projected on, so their neighbours' counts and shares take in part of that weight."]}, "run_times": {"this_property": ["Our DFT code, r²SCAN+U+rVV10 single point with density of states (20 atoms, 48 k-points, 384-point k-mesh for the density of states, spin-polarised): 4.0 min on 16 vCPUs (Intel Xeon)."]}}